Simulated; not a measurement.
{"kind": "a ferroelectric domain wall's energy and its barrier to moving", "material": "ZnS", "phase": "wurtzite (P6₃mc), whose non-polar parent has flat hexagonal layers. That phase is assumed, and needn't be the stable one, nor switch in practice", "condition": "a bulk crystal strained across its polar axis, by +2% in both directions, with c relaxed, as in a film", "wall": "180° wall on (31-40), an IDB* with a kink every 3½ cells, whose step moves those kinks", "method": "Plane-wave PAW DFT at 0 K, with no applied field and no zero-point energy, in our DFT code, whose builds are named with the runs below. The main method is r²SCAN+rVV10, on whose forces the structures were relaxed. The periodic cell has 140 sites and two walls, and is 33 Å long. Its first two vectors are the single domain's, and its third was free, under that domain's own stress, so that the energies are enthalpies. The two domains were joined at a plane and relaxed, from 3 starts. The learned potential PET-MAD then relaxed 15 shaken or shifted copies of one wall, and DFT tried 1 of the other forms that it found. The step is a climbing elastic band of 7 images, on which one wall moves by 0.93 Å to its next like place, everywhere at once. PET-MAD relaxed 4 starting paths, and DFT 2 of them, with steps that the potential proposed. All that was done again in r²SCAN and PBEsol, each from its own relaxed crystal. The values in LDA and HSE06 are single points on the main method's structures, stretched to each one's own lattice, which tend to agree better than separate relaxations would. Our DFT code's energies are on a 3×2×1 k-mesh through Γ, where the relaxations had it shifted, at a cutoff of 360 eV (300 in HSE06). Its search for lower electronic states was on for each of those points, which were closed shells, without spin. A real wall moves far more easily, by small nuclei and with the help of heat.", "numerical_checks": "In a few early wurtzites and PbTiO₃, VASP's wall energies and barriers on the same structures lay within 3% of these. In 19 walls a search three times as wide changed no energy by over 0.1%, and lowered no barrier by over 3.4 mJ/m² (7%). In short cells of 17 wurtzites and PbTiO₃ the RPA's wall energies lay 3 to 14% over r²SCAN's, and its barriers within 9%. In AgI, CuI and CuBr its energies were 25 to 290% higher, and its barriers up to 41%. In nine fluorites its energies lay within 3%, but for the Pbca wall's, which were about 10 mJ/m² (35 to 71%) lower, and its barriers were up to 54% higher. In longer cells GaN's values moved by under 1%, and the energy and barrier of PbTiO₃'s 90° wall by 1.5 and 11%.", "series": ["The 180° wall on (31-40), an IDB* with a kink every 3½ cells, whose step moves those kinks, in bulk ZnS that is strained across its polar axis, changing the biaxial strain"], "lab_check": "No measured barrier or binding energy was found, nor any directly measured wall energy, so those are unchecked. The main method met five of six marks on walls' structure and gap, which were set beforehand. At GaN's (10-10) wall one domain's Ga layers lie 7.5 pm along c from the other's N layers, against a measured 8 ± 1 (7% less), and the wall expands by 4.7 pm, against 0 ± 4, which is the miss (1.7% of the planes' spacing; Labat et al., doi:10.1021/acsnano.5b03857). That plane is lower than (11-20), as is seen. The gap there is unchanged within 0.4%, where luminescence suggests a fall of 0.55% (arXiv:1607.04036). That met its mark only barely, so small changes of a gap shouldn't be trusted. In GaN with 31% Sc, the steps between facing columns are 2% larger for the metals, and 15% smaller for N, than those imaged in a film that its authors modelled at that share (arXiv:2312.08645).", "wall_energy_mJ_per_m2": {"r²SCAN+rVV10": 160.7, "r²SCAN": 145.4, "PBEsol": 146.3, "LDA": 168.6, "HSE06": 129.5}, "barrier_to_one_step_mJ_per_m2": {"r²SCAN+rVV10": 56.6, "r²SCAN": 56.1, "PBEsol": 58.3, "LDA": 62.7, "HSE06": 54.6}, "agreement": "The methods agree on the sign of the wall's energy, and span 23% of the largest value. The methods agree on the sign of the barrier, and span 13% of the largest value.", "frame": "The wall lies in the xy plane, with the domain A above it and B below, and a step moves it upwards, so that B grows. From the non-polar parent, A's cations are shifted against its anions towards +x, and B's towards −x, and at a 90° wall both towards +z as well. A row is a line of atoms along x.", "in_r²SCAN+rVV10": {"single_domain": {"lattice_Å": {"a": 3.867, "c": 6.152}, "tensile_stress_GPa": {"a": 3.1, "c": 0.0}, "change_of_polarisation_as_the_wall_passes_by_Berry_phases_µC_per_cm2": 122.0}, "expansion_across_the_wall_pm": 9, "offset_of_A's_cation_lattice_from_B's_along_x_and_y_pm": [102, 0], "rows_across_the_wall": {"columns": "element, height above the wall (Å), shift along x (Å) from the middle of its three anions in the basal plane and the two along c", "rows": ["Zn -7.6 -0.739", "Zn -7.3 -0.739", "Zn -6.7 -0.739", "Zn -6.3 -0.737", "Zn -5.7 -0.742", "Zn -5.4 -0.737", "Zn -4.8 -0.745", "Zn -4.5 -0.740", "Zn -3.9 -0.744", "Zn -3.6 -0.734", "Zn -2.9 -0.738", "Zn -2.6 -0.725", "Zn -2.0 -0.645", "Zn -1.7 -0.728", "Zn -1.1 -0.648", "Zn -0.8 -0.633", "Zn -0.2 -0.638", "Zn 0.2 0.638", "Zn 0.8 0.632", "Zn 1.1 0.648", "Zn 1.7 0.727", "Zn 2.0 0.645", "Zn 2.6 0.725", "Zn 2.9 0.738", "Zn 3.6 0.734", "Zn 3.9 0.744", "Zn 4.5 0.740", "Zn 4.8 0.745", "Zn 5.4 0.737", "Zn 5.7 0.742", "Zn 6.3 0.737", "Zn 6.7 0.739", "Zn 7.3 0.739", "Zn 7.6 0.739", "Zn 8.2 0.739"]}, "bonds_and_charges": {"about": "An ion's neighbours are the counter-ions within 1.27 times the mean of its three shortest bonds.", "in_a_domain": {"Zn": {"ions_by_number_of_neighbours": {"4": 2}, "shortest_mean_longest_bond_Å": [2.337, 2.348, 2.352], "least_and_most_Bader_charge": [0.98, 0.98]}, "S": {"least_and_most_Bader_charge": [-0.98, -0.98]}}, "within_2.9_Å_of_the_wall": {"Zn": {"ions_by_number_of_neighbours": {"4": 12}, "shortest_mean_longest_bond_Å": [2.319, 2.348, 2.385], "least_and_most_Bader_charge": [0.98, 0.98]}, "S": {"least_and_most_Bader_charge": [-0.99, -0.97]}}, "the_same_at_the_top_of_the_step": {"Zn": {"ions_by_number_of_neighbours": {"3": 1, "4": 11}, "shortest_mean_longest_bond_Å": [2.297, 2.345, 2.41], "least_and_most_Bader_charge": [0.98, 0.99]}, "S": {"least_and_most_Bader_charge": [-1.03, -0.97]}}}, "step": {"wall's_area_in_the_cell_Å2": 85.8, "images'_energies_meV": [0, 69, 240, 303, 213, 303, 241, 79, 0], "share_of_the_step's_dipole_by_formal_charges": [0.0, 0.07, 0.2, 0.31, 0.5, 0.69, 0.8, 0.92, 1.0], "furthest_move": "Zn, by 1.01 Å", "order": "The cell's 2 moving rows go one after another.", "field_that_would_tilt_every_image_below_the_start_to_first_order_MV_per_cm": 20.0}}, "in_r²SCAN": {"lattice_Å": {"a": 3.883, "c": 6.175}, "tensile_stress_GPa": {"a": 3.0, "c": 0.0}, "change_of_polarisation_as_the_wall_passes_by_Berry_phases_µC_per_cm2": 121.1}, "in_PBEsol": {"lattice_Å": {"a": 3.858, "c": 6.133}, "tensile_stress_GPa": {"a": 3.0, "c": 0.0}, "change_of_polarisation_as_the_wall_passes_by_Berry_phases_µC_per_cm2": 122.8}, "band_edges": {"about": "On the k-mesh, with the potentials lined up in the middles of the domains.", "r²SCAN+rVV10": {"gap_of_a_single_domain_eV": 2.669, "gap_of_the_cell_with_walls_eV": 2.655, "shifts_of_its_valence_and_conduction_edges_eV": [0.03, 0.02]}, "HSE06": {"gap_of_a_single_domain_eV": 3.215, "gap_of_the_cell_with_walls_eV": 3.199, "shifts_of_its_valence_and_conduction_edges_eV": [0.03, 0.02]}}, "structure_in_r²SCAN+rVV10": {"about": "The atoms within 5.5 Å of the plane where the domains were joined, in Å.", "cell": [[6.152, 0.0, 0.0], [0.0, 13.943, 0.0], [0.001, 8.043, 32.681]], "atoms": ["Zn -0.436 10.612 -5.451", "S 3.377 10.606 -5.463", "Zn 2.633 -1.194 -4.853", "S 0.299 -1.186 -4.830", "Zn -0.439 6.867 -4.530", "S 3.377 6.853 -4.533", "Zn 2.634 8.996 -3.919", "S 0.299 9.007 -3.898", "Zn -0.434 3.112 -3.593", "S 3.382 3.107 -3.618", "Zn 2.639 5.241 -2.982", "S 0.305 5.255 -2.984", "Zn -0.429 -0.643 -2.650", "S 3.387 -0.660 -2.688", "Zn 2.638 1.476 -2.128", "S 0.279 1.501 -2.054", "Zn -0.431 9.553 -1.718", "S 3.386 9.530 -1.753", "Zn 2.637 11.662 -1.187", "S 0.280 11.692 -1.112", "Zn -0.429 5.847 -0.846", "S 3.361 5.781 -0.823", "Zn 2.644 7.909 -0.242", "S 0.285 7.950 -0.176", "Zn 0.577 2.050 0.244", "S 2.936 2.008 0.178", "Zn 3.649 4.112 0.848", "S -0.140 4.178 0.825", "Zn 0.583 12.239 1.189", "S 2.941 12.210 1.114", "Zn 3.651 0.406 1.720", "S -0.165 0.429 1.755", "Zn 0.583 8.483 2.130", "S 2.942 8.458 2.056", "Zn 3.650 10.602 2.653", "S -0.166 10.619 2.691", "Zn 0.582 4.718 2.983", "S 2.916 4.704 2.986", "Zn 3.655 6.847 3.594", "S -0.162 6.851 3.618", "Zn 0.587 0.963 3.921", "S 2.922 0.952 3.899", "Zn 3.659 3.092 4.531", "S -0.156 3.106 4.535", "Zn 0.587 11.152 4.856", "S 2.921 11.144 4.833", "Zn 3.657 13.290 5.453", "S -0.156 13.296 5.466"]}, "run_times": ["r²SCAN+rVV10 relaxation of the unit cell in our DFT code, with starts or steps proposed by the learned potential PET-MAD, and its Berry phases, 2 runs (4 atoms): 22 to 38 s each on 8 vCPUs (AMD EPYC).", "r²SCAN+rVV10 relaxations and elastic bands of a clean wall in our DFT code, with starts or steps proposed by the learned potential PET-MAD (140 atoms): 1,571 s on 16 vCPUs (AMD EPYC).", "r²SCAN+rVV10 single points in our DFT code, with a search for lower electronic states (140 atoms): 222 s on 16 vCPUs (Intel Xeon).", "LDA relaxation of the unit cell in our DFT code, with starts or steps proposed by the learned potential PET-MAD, and its Berry phases, 2 runs (4 atoms): 22 to 25 s each on 8 vCPUs (AMD EPYC).", "LDA single points in our DFT code, with a search for lower electronic states (140 atoms): 99 s on 16 vCPUs (Intel Xeon).", "HSE06 relaxation of the unit cell in our DFT code, with starts or steps proposed by the learned potential PET-MAD, 2 runs (4 atoms): 25 to 27 s each on 8 vCPUs (AMD EPYC).", "HSE06 single points in our DFT code, with a search for lower electronic states (140 atoms): 39 s on one H200.", "r²SCAN relaxation of the unit cell in our DFT code, with starts or steps proposed by the learned potential PET-MAD, and its Berry phases, 2 runs (4 atoms): 19 to 24 s each on 8 vCPUs (AMD EPYC).", "r²SCAN relaxations and elastic bands of a clean wall in our DFT code, with starts or steps proposed by the learned potential PET-MAD (140 atoms): 2,347 s on 16 vCPUs (Intel Xeon).", "r²SCAN single points in our DFT code, with a search for lower electronic states (140 atoms): 77 s on 16 vCPUs (AMD EPYC).", "PBEsol relaxation of the unit cell in our DFT code, with starts or steps proposed by the learned potential PET-MAD, and its Berry phases, 2 runs (4 atoms): 19 to 27 s each on 8 vCPUs (AMD EPYC).", "PBEsol relaxations and elastic bands of a clean wall in our DFT code, with starts or steps proposed by the learned potential PET-MAD (140 atoms): 1,593 s on 16 vCPUs (AMD EPYC).", "PBEsol single points in our DFT code, with a search for lower electronic states (140 atoms): 102 s on 16 vCPUs (AMD EPYC)."]}